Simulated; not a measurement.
{"formula": "SrZnCo(PO4)2", "space_group": "P-1", "property": "band gap", "method": {"name": "HSE06, without phonons or spin–orbit coupling", "program": "dft", "known_error": "In our tests on 44 magnetic insulators of 3d metals, HSE06 missed the measured gap, mostly an edge of absorption, by 0.7 eV on average, and was usually too wide."}, "notes": ["Whether the gap is direct is judged in the zone of the magnetic cell, which is twice as large as the crystal's primitive cell and folds its bands.", "Excitations within a partly filled d shell can absorb light far below this gap.", "The remaining notes are on the crystal's structure and ground state.", "r²SCAN+U can choose the wrong magnetic order, or give one to a crystal that really has none."], "structure": {"cell": {"a": 5.443, "b": 6.843, "c": 9.306, "alpha": 110.42, "beta": 101.87, "gamma": 98.04}, "sites": [["Sr", "2i", 0.2428, 0.2981, 0.0498], ["Zn", "2i", 0.0114, 0.1137, 0.3586], ["Co", "2i", 0.3628, 0.6502, 0.4417], ["P", "2i", 0.1594, 0.4776, 0.6994], ["P", "2i", 0.3977, 0.922, 0.2323], ["O", "2i", 0.0067, 0.2449, 0.5837], ["O", "2i", 0.0468, 0.3852, 0.3106], ["O", "2i", 0.1992, 0.9469, 0.1014], ["O", "2i", 0.2608, 0.5034, 0.8701], ["O", "2i", 0.3275, 0.0278, 0.7865], ["O", "2i", 0.336, 0.6978, 0.2334], ["O", "2i", 0.3736, 0.0869, 0.3929], ["O", "2i", 0.3818, 0.5487, 0.6345]], "relaxed_in": "r²SCAN+U (U = 2.3 eV on Co)", "starting_structure": "a calculated one from the Materials Project"}, "values": {"band_gap_eV": 4.7, "gap_type": "indirect, but nearly direct", "least_direct_gap_eV": 4.72, "sizes_of_the_largest_moments_within_atomic_spheres_μB": {"Co": 2.61}}, "ground_state": {"method": "r²SCAN+U", "program": "dft", "energy_above_hull_meV_per_atom": 10, "band_gap_eV": 3.55, "magnetic_order": "antiferromagnetic"}, "run_times": {"this_property": ["HSE06 single point with band energies (52 atoms, 8 k-points, bands at 4 k-points, spin-polarised): 90 s on 32 vCPUs (AMD EPYC)."]}}